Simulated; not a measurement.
{"formula": "LaPt2Al", "space_group": "Pnma", "property": "optical response and colour of a metal", "method": {"name": "r²SCAN", "program": "dft", "known_error": "In our tests on 21 metals, its reflectance near 633 nm missed the measured one by 4 percentage points in the median, but by 19 to 28 in copper, TiN and AuAl₂, and in an earlier test by 38 in VN."}, "notes": ["The spectrum is that of independent particles, without local fields or spin–orbit coupling. The free electrons' damping isn't calculated, but taken as 0.1 eV. The transitions between bands are smeared by 0.1 eV, and their lifetimes, which would smooth peaks and dips, are left out.", "A reflectance is a flat surface's at normal incidence, and the colour is that of its mirror reflection in daylight. They and ε are means over polarisations. The film is free-standing and has that mean ε, and the sunlight is AM1.5G. The sphere is far smaller than the wavelength, and a value for a range is a mean over photon energy.", "r²SCAN misplaces the f levels of La, so the transitions from or to them are unreliable.", "The lowest plasmon is taken as the first energy at which ε₁ rises through zero with an ε₂ under 2, or under 5 if that zero is sharp. The strongest peak of energy loss can lie far higher. Over 8 eV ε₁ often grazes zero, so the plasmon can be many eV wide, and another zero could have counted. Its energy hasn't been tested against measurement."], "values": {"unscreened_plasma_energy_of_free_electrons_eV": 3.26, "least_unscreened_plasma_energy_over_polarisations_eV": 2.95, "polarisation_of_plasmon_and_onset": "along b", "lowest_plasmon_eV": 12.27, "interband_onset_eV": null, "reflectance_percent": {"450 nm": 52, "550 nm": 54, "633 nm": 56, "650 nm": 55}, "permittivity_at_633_nm": {"ε1": 0.16, "ε2": 23}, "interband_ε2": {"0.5 eV": 55, "0.75 eV": 43, "1 eV": 33, "1.25 eV": 24, "1.5 eV": 24, "2 eV": 22, "3 eV": 13, "5 eV": 7.1}, "colour_CIELAB": {"L*": 79, "a*": 1, "b*": 3, "C*": 3}, "sunlight_absorbed_by_an_opaque_piece_percent": 43, "daylight_through_a_10_nm_film_percent": 23, "width_of_hyperbolic_range_eV": 0.0, "absorption_of_a_small_sphere_in_water_um2_per_um3": {"400 to 700 nm": 15, "700 to 1350 nm": 5.5}, "mean_interband_ε2_from_800_to_2500_nm": 34}, "structure": {"cell": {"a": 7.343, "b": 4.252, "c": 10.651}, "sites": [["La", "4c", 0.1541, 0.25, 0.141], ["Pt", "4c", 0.1359, 0.25, 0.8044], ["Pt", "4c", 0.213, 0.25, 0.4378], ["Al", "4c", 0.4686, 0.25, 0.8991]], "relaxed_in": "r²SCAN", "starting_structure": "a calculated one from the Open Quantum Materials Database"}, "ground_state": {"method": "r²SCAN", "program": "dft", "energy_above_hull_meV_per_atom": 0, "magnetic_order": "none"}, "notes_on_the_results": {"notes": ["The free electrons' plasma energy is 3.26 eV (3.1 along a, 3.7 along b and 3.0 along c). The plasmon is given for light polarised along b, where the crystal conducts best. That polarisation's ε₁ first rises through zero at 0.59 eV, but with an ε₂ of 70 that is too damped to count as a plasmon. The lowest zero that is sharp, or has little loss, is the plasmon at 12.27 eV.", "For light polarised along b, the ε₂ of the transitions between bands is already over 1 at 0.3 eV, the lowest energy that is looked at, so no onset is given. A clear window, in which it stays under 1 just above the plasmon, is looked for only where the plasmon lies under 5 eV.", "At 633 nm, by axis, ε is −0.90 + 25i along a, −2.9 + 26i along b and 4.3 + 19i along c. Depending on the polarisation, it reflects 58% along a, 60% along b and 50% along c, a contrast of 10 points.", "The absorption of a small sphere of it in water has no strong, clear peak between 0.5 and 5 eV, but rises to 70 μm² per μm³ by 5 eV. The sphere's plasmon needs ε₁ near −3.5 and a small ε₂.", "From 2.27 eV to 3.50 eV, ε₁ is negative for one polarisation and positive for another, and that is the widest of several such stretches. But to count as hyperbolic it has to be larger in size than ε₂ in both, and no such range is 0.05 eV wide. Within that stretch it comes nearest at 2.52 eV, where ε is −1.6 + 16i along a, −5.4 + 17i along b and 2.4 + 16i along c."]}, "run_times": {"this_property": ["r²SCAN single point with independent-particle optics (16 atoms, 160 k-points, 40-point k-mesh for the optics, 287 bands, k·p interpolation between the k-points): 4.1 min on 4 vCPUs (AMD EPYC)."]}}